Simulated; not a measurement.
{"formula": "PrAgPb", "space_group": "P6_3mc", "property": "surface energy and work function", "of": {"face": "(0 0 0 1)", "terminations": ["Ag, with Pb at 0.69 Å beneath it as cut", "Pr, with Pb at 1.71 Å beneath it as cut"]}, "method": {"name": "r²SCAN on a slab", "program": "our DFT code", "known_error": "In our r²SCAN tests, work functions were 0.2 eV too low on average and up to 0.7 (37 faces of 16 crystals), and five elements' mean surface energies within 21% of measurement; compounds' are untested."}, "notes": ["The surface stress is rough: in our test on one face of a metal, it went from 0.8 to 1.9 N/m with the mesh and the thickness.", "The cut breaks 14.6 Pr–Ag (3.19 Å), 14.6 Pr–Pb (3.57 Å), 4.9 Ag–Pb (3.21 Å) and 4.9 Pr–Pr (3.90 Å) bonds per nm², for the two new faces together.", "The slab's two sides differ, so its energy and stress are their means, and any pair of numbers is in the order of the terminations.", "The slab is bare and stoichiometric. A learned potential (PET-OMat) chose its cut and starting positions, from which r²SCAN relaxed it, with its middle held. A reconstruction may have been missed, and no other thickness was tried.", "The values leave out spin–orbit coupling.", "The remaining notes are on the crystal's structure and ground state.", "Pr is calculated as trivalent, with its 4f electrons held in the core, so their moment and levels are left out. Its PAW file is pslibrary's, regenerated with an added f projector that was set by agreement with VASP.", "The ground state's values with spin–orbit coupling are our DFT code's without it, plus the changes that VASP finds in r²SCAN, since our DFT code can't add it with our PAW files that hold 4f electrons in the core."], "caution": "The crystal's structure or ground state is in some doubt; see the notes after the results.", "values": {"mean_surface_energy_J_per_m2": 1.17, "work_function_eV": [4.73, 2.88], "mean_tensile_surface_stress_averaged_over_directions_N_per_m": 0.2, "outer_atoms_move_out_from_slab_middle_A": [{"Ag": -0.51}, {"Pr": -0.17}]}, "structure": {"cell": {"a": 4.874, "c": 7.8}, "sites": [["Pr", "2a", 0, 0, 0], ["Ag", "2b", "1/3", "2/3", 0.1923], ["Pb", "2b", "1/3", "2/3", 0.7813]], "relaxed_in": "r²SCAN", "starting_structure": "a calculated one from the Materials Project", "slab": {"atoms": 12, "thickness_A": 15.6, "surface_cell": {"a": 4.87, "b": 4.87, "gamma": 120.0}}}, "ground_state": {"method": "r²SCAN", "program": "our DFT code", "energy_above_hull_meV_per_atom": 0, "magnetic_order_without_4f_moments": "none"}, "notes_on_the_results": {"notes": ["Another cut of this face gives 1.12 J/m², as the mean of its two sides.", "The remaining notes are on the crystal's structure and ground state.", "Learned potentials relaxed some other structures of this formula and put them higher, and DFT didn't calculate them, so one may still be lower."]}, "run_times": {"this_property": ["The learned potential PET-OMat, first guess at the structure, which DFT may not use (6 atoms): 12 s on 4 vCPUs (Intel Xeon).", "The learned potential PET-OMat, screening and relaxations of candidate slabs, 3 runs (at most 112 atoms): from 23 s (1 face) to 3.3 min (12 faces) on 16 vCPUs (AMD EPYC), summing to 4.3 min.", "Our DFT code, r²SCAN relaxation in a fixed cell, 6 runs (cell with vacuum): from 15 s (12 atoms, 64 k-points, 5 steps) to 4.1 min (60 atoms, 16 k-points, 5 steps) on 16 vCPUs (Intel Xeon), summing to 10 min.", "Our DFT code, r²SCAN single point, 7 runs: from 61 s (12 atoms, 756 k-points) to 5.8 min (60 atoms, 30 k-points, cell with vacuum) on 16 vCPUs, summing to 14 min.", "Our DFT code, r²SCAN single point, 4 runs: from 32 s (6 atoms, 1,296 k-points) to 3.8 min (6 atoms, 1,380 k-points) on 4 vCPUs (Intel Xeon), summing to 7.1 min.", "Together these used 8.1 vCPU-hours.", "These runs were for 6 cuts of its faces together."]}}